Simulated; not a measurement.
{"formula": "TaVCoPt", "space_group": "Pmmm", "property": "Bader charges", "method": {"name": "r²SCAN, with Bader's analysis of the density", "program": "our DFT code", "known_error": "In our tests on over 100 crystals, our DFT code's and VASP's mean charges of an element differed by 0.01 e in the median, and by about 0.3 e at most, in perchlorates, where our DFT code's match a calculation with all the electrons."}, "notes": ["A Bader charge is not an oxidation state: in a salt it's usually smaller, and in an alloy it also counts how the atoms share the space.", "Our own script averages the atoms' charges, and gives any maximum of the density on a bond between two like atoms of a non-metal or metalloid to those atoms.", "Electrons between the atoms, as in an electride, count as an atom's unless the density has a maximum there.", "The values leave out spin–orbit coupling.", "The remaining notes are on the crystal's structure and ground state.", "r²SCAN puts the magnetic metals Cr, Fe and Co too low in energy beside many of their compounds, so one that has been made can seem unstable, most of all where that element is among its competing phases.", "r²SCAN can give a metal moments that are too large, or that the real one lacks, and can choose the wrong order."], "caution": "The crystal's structure or ground state is in some doubt; see the notes after the results.", "structure": {"cell": {"a": 3.801, "b": 3.82, "c": 3.908}, "sites": [["Ta", "1a", 0, 0, 0], ["V", "1d", 0.5, 0, 0.5], ["Co", "1f", 0.5, 0.5, 0], ["Pt", "1g", 0, 0.5, 0.5]], "relaxed_in": "r²SCAN", "starting_structure": "a calculated one from the Alexandria database"}, "values": {"mean_charges_e": {"Ta": 1.08, "V": 0.96, "Co": -0.37, "Pt": -1.67}, "mean_basin_volumes_Å3": {"Ta": 13.8, "V": 10.1, "Co": 12.8, "Pt": 20.1}}, "ground_state": {"method": "r²SCAN", "program": "our DFT code", "energy_above_hull_meV_per_atom": 67, "magnetic_order": "antiferromagnetic"}, "notes_on_the_results": {"notes": ["The remaining notes are on the crystal's structure and ground state.", "In its magnetic order, a distortion shifts atoms by up to 0.04 Å, which is averaged out in the structure that is given."]}, "run_times": {"this_property": ["Our DFT code, r²SCAN single point with Bader charges (16 atoms, 1,008 k-points, spin-polarised): 1.8 min on 16 vCPUs (AMD EPYC)."]}}